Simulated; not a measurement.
{"formula": "CrMn", "space_group": "Imma", "property": "magnetic ground state among collinear orders", "method": {"name": "r²SCAN", "program": "dft", "known_error": "On metals of V to Ni other than oxides and halides in our tests, it told rightly whether a magnet has a net moment or is an antiferromagnet in 82 of 96, made strong magnets' net moments 14% too large on average, and gave moments to 13 of 22 that have no magnetic order. Its competing phases and elements may have used any of our builds. Put on one zero, their energies agreed within 0.13 meV per atom in nine of ten, but about one magnetic run in fifty ended in another state."}, "notes": ["The moments are spins alone, and a site's is that within a sphere whose radius is about 0.4 of its atom's shortest bond.", "r²SCAN puts the magnetic metals Cr, Fe and Co too low in energy beside many of their compounds, so one that has been made can seem unstable, most of all where that element is among its competing phases.", "Plain r²SCAN's moments in the antiferromagnetic metals that we tested were about right where the measured ones are large, but 1 to 2 μB too high where those are about 2 μB or less. Plain r²SCAN also gives moments, small or large, to many metals that have no magnetic order.", "r²SCAN's large moments on Cr or Mn made several metals' volumes over 5% too large in our tests."], "caution": "Some of these results are doubtful; see the notes after them.", "values": {"magnetic_order": "antiferromagnetic", "kind_of_order_is_decided_in_this_method": true, "net_moment_μB_per_formula_unit": 0.0, "site_moments_μB": {"Cr": [3.04, -3.04], "Mn": [3.69, -3.69]}, "list_of_orders": [{"order": "the ground state's order (spins opposed in all of the Mn–Mn pairs at 2.63 Å, all of the Cr–Mn pairs at 2.64 Å and all at 2.66 Å)", "energy_meV_per_magnetic_atom": -191}, {"order": "spins opposed in all of the Mn–Mn pairs at 2.63 Å, all of the Cr–Mn pairs at 2.64 Å and none at 2.66 Å", "energy_meV_per_magnetic_atom": -9.0}, {"order": "Cr opposed to Mn (spins opposed in none of the Mn–Mn pairs at 2.63 Å, all of the Cr–Mn pairs at 2.64 Å and all at 2.66 Å)", "energy_meV_per_magnetic_atom": 0}]}, "structure": {"cell": {"a": 2.975, "b": 4.364, "c": 8.779}, "sites": [["Cr", "4e", 0, 0.25, 0.1246], ["Mn", "4e", 0, 0.25, 0.6264]], "relaxed_in": "r²SCAN", "starting_structure": "a calculated one from the Alexandria database"}, "ground_state": {"method": "r²SCAN", "program": "dft", "energy_above_hull_meV_per_atom": 22}, "notes_on_the_results": {"notes": ["By their coarse meshes of k-points, the list's energies can be several meV off.", "Spins are opposed in all of the Mn–Mn pairs at 2.63 Å and in all of the Cr–Mn pairs at 2.64 Å. The spins form alternating (012) layers, 1.5 Å apart.", "This is the lowest state found from 32 collinear starts. The list's distances and energies, per Cr or Mn atom, are from rougher runs with fewer k-points, on one structure close to the final one. With the two compared states relaxed and with the full k-points, this state lies 102 meV per Cr or Mn atom below the state that parallel spins led to. Some spins of a parallel start turned over by themselves, so there is no relaxed parallel state to compare with. The list leaves out further states, from +159 up."]}}